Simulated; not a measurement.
{"formula": "SrCuSn", "space_group": "Imm2", "property": "electric field gradients and quadrupole couplings", "method": {"name": "r²SCAN", "program": "dft", "known_error": "In our tests on 74 crystals, 83 quadrupole couplings of various elements lay typically 10% from the measured ones, and within 25% four times in five, though small ones can be far off."}, "notes": ["The gradients are for atoms at rest. Vzz is the tensor's principal value of largest size. A coupling is the size of eQVzz/h, for the isotope's tabulated quadrupole moment Q (Stone, IAEA, INDC(NDS)-0833, 2021). A site's number counts its element's sites in the structure's order.", "Spin–orbit coupling is left out, which can move the gradients at and beside Sn. In our tests it moved some heavy elements' by next to nothing, and Bi's in Bi₂Se₃ by over half."], "structure": {"cell": {"a": 4.702, "b": 23.51, "c": 8.062}, "sites": [["Sr", "2a", 0, 0, 0], ["Sr", "2b", 0, 0.5, 0.0935], ["Sr", "4d", 0, 0.1643, 0.0946], ["Sr", "4d", 0, 0.3293, 0.0028], ["Cu", "4d", 0, 0.0731, 0.3861], ["Cu", "4d", 0, 0.2281, 0.7173], ["Cu", "4d", 0, 0.3946, 0.3816], ["Sn", "4d", 0, 0.1032, 0.7114], ["Sn", "4d", 0, 0.2698, 0.3859], ["Sn", "4d", 0, 0.4351, 0.7157]], "relaxed_in": "r²SCAN", "starting_structure": "a guess, made by putting other elements into another crystal's structure, and relaxing or resizing it with learned potentials"}, "values": {"sites": {"Sr1": {"Vzz_1e21_V_per_m2": -1.62, "asymmetry": 0.48, "isotope": "87Sr", "quadrupole_coupling_size_MHz": 11.9, "highest_NQR_line_MHz": 1.95}, "Sr2": {"Vzz_1e21_V_per_m2": -2.63, "asymmetry": 0.79, "isotope": "87Sr", "quadrupole_coupling_size_MHz": 19.4, "highest_NQR_line_MHz": 3.06}, "Sr3": {"Vzz_1e21_V_per_m2": 1.48, "asymmetry": 0.05, "isotope": "87Sr", "quadrupole_coupling_size_MHz": 10.9, "highest_NQR_line_MHz": 1.82}, "Sr4": {"Vzz_1e21_V_per_m2": 3.06, "asymmetry": 0.3, "isotope": "87Sr", "quadrupole_coupling_size_MHz": 22.6, "highest_NQR_line_MHz": 3.74}, "Cu1": {"Vzz_1e21_V_per_m2": 7.34, "asymmetry": 0.11, "Vzz_axis": "at 89° to its shortest bond (to Sn)", "isotope": "63Cu", "quadrupole_coupling_size_MHz": 39.0, "highest_NQR_line_MHz": 19.6}, "Cu2": {"Vzz_1e21_V_per_m2": 2.29, "asymmetry": 0.51, "Vzz_axis": "towards a neighbouring Sn", "isotope": "63Cu", "quadrupole_coupling_size_MHz": 12.2, "highest_NQR_line_MHz": 6.35}, "Cu3": {"Vzz_1e21_V_per_m2": 2.01, "asymmetry": 0.43, "Vzz_axis": "at 82° to its shortest bond (to Sn)", "isotope": "63Cu", "quadrupole_coupling_size_MHz": 10.7, "highest_NQR_line_MHz": 5.51}, "Sn1": {"Vzz_1e21_V_per_m2": 10.1, "asymmetry": 0.55}, "Sn2": {"Vzz_1e21_V_per_m2": 12.1, "asymmetry": 0.17}, "Sn3": {"Vzz_1e21_V_per_m2": 15.7, "asymmetry": 0.15}}}, "ground_state": {"method": "r²SCAN", "program": "dft", "energy_above_hull_meV_per_atom": 81, "magnetic_order": "none"}, "notes_on_the_results": {"notes": ["By Löwdin's projections, Cu1's d orbitals hold 9.77 electrons, and dxy + dx²−y² − (dxz + dyz)/2 − dz² is −0.03, with z along the axis of Vzz; Cu2's d orbitals hold 9.75 electrons, and dxy + dx²−y² − (dxz + dyz)/2 − dz² is −0.01, with z along the axis of Vzz; Cu3's d orbitals hold 9.75 electrons, and dxy + dx²−y² − (dxz + dyz)/2 − dz² is −0.01, with z along the axis of Vzz. These counts move charge from anions to cations, so they compare only between sites with like neighbours, and to about 0.03 electron. A positive imbalance makes Vzz more positive, but uneven p orbitals, which aren't counted, often outweigh it.", "At Sr1, Sr2, Sr3, Sr4, Sn1, Sn2 and Sn3, a coarser mesh of k-points may change the gradient by up to a quarter, or by 0.04 × 10²¹ V/m² where it is small."]}, "run_times": {"this_property": ["r²SCAN single point with electric field gradients, 2 runs (18 atoms): 40 s (480 k-points) and 41 s (240 k-points) on 16 vCPUs.", "r²SCAN single point (18 atoms, 240 k-points): 32 s on 16 vCPUs (AMD EPYC).", "Together these used 30 vCPU-minutes."]}}